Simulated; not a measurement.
{"formula": "Gd(SeO3)Br", "space_group": "Pnma", "property": "relaxed structure and formation energy", "method": {"name": "r²SCAN", "program": "dft", "known_error": "On oxides and halides in our tests, it missed measured formation enthalpies by 0.07 eV per atom and volumes by 1% on average. Its competing phases and elements may have used any of our builds. Put on one zero, their energies agreed within 0.13 meV per atom in nine of ten, but about one magnetic run in fifty ended in another state."}, "notes": ["A learned potential took the relaxation's first steps, and DFT finished it. No distortion of lower symmetry was looked for, except any that an order of spins or orbitals brings, so the crystal may be unstable against one.", "The hull is built from a list of measured and predicted phases of these elements, in the same method. Most of those were relaxed by a learned potential and then loosely by DFT, which in a few left the potential's cell as it was.", "A label such as O1 counts that element's sites, in the structure's order.", "Our list of phases has no other structure of this formula, so none was compared.", "The gap in r²SCAN is typically 20 to 30% too narrow, by our tests.", "r²SCAN can choose the wrong magnetic order, or give one to a crystal that really has none."], "caution": "Some of these results are doubtful; see the notes after them.", "structure": {"cell": {"a": 7.551, "b": 7.011, "c": 9.09}, "sites": [["Gd", "4c", 0.1091, 0.25, 0.0286], ["Se", "4c", 0.2205, 0.25, 0.6322], ["Br", "4c", 0.4522, 0.25, 0.1767], ["O", "4c", 0.2554, 0.25, 0.8143], ["O", "8d", 0.1366, 0.5742, 0.0715]], "relaxed_in": "r²SCAN", "before_relaxation": {"source": "a guess, made by putting other elements into another crystal's structure, and relaxing or resizing it with learned potentials", "space_group": "Pnma", "cell": {"a": 7.56, "b": 7.028, "c": 9.095}, "sites": [["Gd", "4c", 0.1068, 0.25, 0.0296], ["Se", "4c", 0.2204, 0.25, 0.6337], ["Br", "4c", 0.4464, 0.25, 0.1792], ["O", "4c", 0.2554, 0.25, 0.8161], ["O", "8d", 0.1363, 0.5742, 0.0727]]}}, "values": {"formation_energy_eV_per_atom": -2.073, "energy_above_hull_meV_per_atom": 0, "cohesive_energy_eV_per_atom": 4.81, "band_gap_eV": 4.22, "gap_is_direct": false, "least_direct_gap_eV": 4.23, "density_g_per_cm3": 5.03, "volume_Å3_per_atom": 20.05, "magnetic_order": "antiferromagnetic", "kind_of_order_is_decided_in_this_method": false, "net_moment_μB_per_formula_unit": 0.0, "dimensions_of_bonding": 3, "is_polar": false, "nearest_neighbours_Å": {"Se–O": 1.68, "Gd–O": 2.24, "Gd–Br": 2.92}, "neighbours": {"Gd": "5 O (1 at 2.24, 2 at 2.32 and 2 at 2.41 Å) and 2 Br at 2.92 and 2.93 Å [distorted GdO₅Br₂ pentagonal bipyramid]", "Se": "3 O (1 at 1.68 and 2 at 1.73 Å) [SeO₃ trigonal pyramid]", "Br": "2 Gd at 2.92 and 2.93 Å (141° apart)", "O1": "1 Se at 1.68 Å and 1 Gd at 2.24 Å", "O2": "1 Se at 1.73 Å and 2 Gd at 2.32 and 2.41 Å"}, "shortest_distances_of_other_pairs_Å": {"Gd–Se": 3.28, "Gd–Gd": 3.91}, "lowest_mixture_of_other_formulas": [{"formula": "Gd2(SeO3)3", "space_group": "P-1", "share_of_atoms": 0.667, "formation_energy_eV_per_atom": -1.996, "structure_is_by_analogy": true}, {"formula": "GdOBr", "space_group": "P4/nmm", "share_of_atoms": 0.214, "formation_energy_eV_per_atom": -3.176, "structure_is_from": "the Materials Project"}, {"formula": "SeBr4", "space_group": "C2/c", "share_of_atoms": 0.119, "formation_energy_eV_per_atom": -0.159, "structure_is_by_analogy": true}], "energy_above_that_mixture_meV_per_atom": -43}, "notes_on_the_results": {"notes": ["The lowest orders that were compared lie within 1 meV per magnetic atom of each other, so in this method the crystal would order only below about 10 K, if at all, unless other pairs of spins couple more strongly.", "Through its 2 Br and 5 O, Gd shares edges with 2 Gd and 1 Se, and corners with 2 Gd and 3 Se. Through its 3 O, Se shares an edge with 1 Gd, and corners with 3 Gd.", "The formation energy is relative to ferromagnetic hcp Gd, trigonal Se, solid Br₂ and O₂ molecules.", "The relaxed crystal is itself among the listed phases, one built by analogy with a form of GdSeClO₃.", "The magnetic order is undecided, since the lowest states are too close to rank with confidence.", "The band gap is indirect, from a point near k = (0.29, 0.17, 0.06) to Γ. At their nearest, the two edges' k-points lie 0.29 Å⁻¹ apart. The least direct gap lies at a point near k = (0.29, 0.17, 0.06). Here k is in the reciprocal axes of the conventional cell."]}, "run_times": {"relaxation_and_ground_state": ["The learned potential PET-OMat, first guess at the structure, which DFT may not use (24 atoms): 10 s on 4 vCPUs (AMD EPYC).", "r²SCAN single point, 6 runs (24 atoms, spin-polarised): from 34 s to 77 s (both of those: 24 k-points, light settings) on 4 vCPUs (Intel Xeon), summing to 6.0 min.", "r²SCAN single point, 12 runs (spin-polarised): from 15 s (48 atoms, 12 k-points, light settings) to 73 s (24 atoms, 96 k-points) on 16 vCPUs (Intel Xeon), summing to 5.8 min.", "r²SCAN relaxation (24 atoms, 24 k-points, spin-polarised, 6 steps): 51 s on 16 vCPUs (Intel Xeon).", "r²SCAN single point with band energies, 2 runs (24 atoms, 96 k-points, spin-polarised): 52 s (bands at 21 k-points) and 97 s (bands at 73 k-points) on 16 vCPUs (Intel Xeon).", "Together these used 2.8 vCPU-hours."]}}